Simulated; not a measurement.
{"formula": "Cu3Au", "space_group": "Pm-3m", "property": "relaxed structure and ground state", "method": {"name": "RPBE", "program": "dft", "in_general": "The crystal is relaxed with density functional theory in a plane-wave PAW code, using RPBE, a GGA functional, with spin. DFT starts from a learned potential's guess (PET-MAD or PET-OMat) where that lies near the starting structure, and from the starting structure too where the guess goes far. A few collinear magnetic orders are tried wherever a moment survives, and the relaxation keeps the starting symmetry unless such an order lowers it. All this is at 0 K, for perfectly ordered crystals, without zero-point energy, spin–orbit coupling, a Hubbard U or long-range dispersion forces.", "caveats": ["It also exists as a random alloy. This is the ordered form, which has the same cubic axes."]}, "values": {"volume_Å3_per_atom": 13.96, "density_g_per_cm3": 11.53, "formation_energy_eV_per_atom": -0.044, "band_gap_eV": 0.0, "magnetic_order": "none"}, "structure": {"cell": {"a": 3.822}, "sites": [["Cu", "3c", 0, 0.5, 0.5], ["Au", "1a", 0, 0, 0]], "relaxed_in": "RPBE", "starting_structure": "a measured one from the Crystallography Open Database", "before_relaxation": {"space_group": "Pm-3m", "cell": {"a": 3.74}, "sites": [["Cu", "3c", 0, 0.5, 0.5], ["Au", "1a", 0, 0, 0]]}}, "measured": ["Measured at an unlisted temperature: a = 3.740 Å (Crystal Structures, page 89, 1973; COD 9013496). The relaxed volume is 6.7% larger."], "notes_on_the_results": {"notes": ["Relaxed Cu₃Au: space group Pm-3m, 4 atoms in the primitive cell, 13.96 Å³ per atom, 11.53 g/cm³", "Neighbours: Cu has 8 Cu at 2.70 Å and 4 Au at 2.70 Å [cuboctahedron]. Au has 12 Cu at 2.70 Å [cuboctahedron]. The shortest Au–Au distance is 3.82 Å.", "Formation energy: −0.044 eV per atom, from fcc Cu (space group Fm-3m) and fcc Au (space group Fm-3m).", "Magnetism: no moments. No lower state came from starting with parallel spins.", "Band gap (RPBE): none, so it is a metal. The density of states at the Fermi level, averaged over about 0.1 eV, is 0.29 per eV per atom."]}, "run_times": {"this_calculation": ["RPBE single point, 4 runs (4 atoms): from 4 s (9×9×9 k-mesh, spin-polarised, light settings) to 5 s (256 k-points, spin-polarised) on 4 vCPUs (AMD EPYC), summing to 17 s.", "RPBE relaxation, 2 runs (4 atoms, 5 steps): 5 s (686 k-points) and 9 s (3,456 k-points) on 4 vCPUs (AMD EPYC).", "RPBE single point with band energies (4 atoms, 864 k-points, bands at 140 k-points): 8 s on 4 vCPUs (AMD EPYC).", "Together these used 2.6 vCPU-minutes."]}}